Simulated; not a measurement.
{"property": "adsorption energy beyond DFT", "adsorbate": "AlCl3", "adsorbate_name": "aluminium trichloride", "adsorbate_formula": "AlCl3", "surface": "bare rutile TiO₂(110)", "series": ["Adsorption of the methylaluminium chlorides on bare rutile TiO₂(110), changing the number of Cl", "Adsorption of compounds of Al on bare rutile TiO₂(110), changing the ligands", "Adsorption of AlCl3 on the bare (110) faces of rutile oxides, changing the metal", "Adsorption of AlCl3 on bare TiO₂ and SrTiO₃, changing the form and face", "Adsorption of AlCl3 on rutile TiO₂(110), changing how the surface is ended"], "definition": "The energy of the slab with one adsorbate, less those of the relaxed clean slab and the free adsorbate, so that a negative one means binding. It has no zero-point, thermal or spin–orbit term.", "slab": "The slab was cut from the bulk crystal, with 3 trilayers, of which the lowest is held. Its back has split water, which stands in for the crystal below. Its cell has 78 O, 12 H and 36 Ti, and one adsorbate on one side, which is 0.87 per nm².", "structures": "A value beyond DFT is from single points on r²SCAN+rVV10's lattice and structures, and not at its own minimum. The structure with the adsorbate is the lowest found in which it stays whole, from poses that learned potentials proposed. 2 of its Cl are each bonded to 1 Ti of the surface; its Al is bonded to 2 O of the surface.", "methods": {"RPA": "Exact exchange and the RPA's correlation on PBEsol's orbitals, with PAW, cutoffs of 570 eV for the orbitals and 200 eV for the response, and the DFT code's own corrections for that cutoff and for the mesh. It takes the whole slab, without spin, in a cell 24 Å high, with the k-point (0.5, 0.5), and the free adsorbate in a box. rSE adds renormalised single excitations.", "the functionals": "Plane-wave PAW DFT, with a dipole correction and Gaussian smearing of 0.01 eV, extrapolated to none. r²SCAN+rVV10 relaxed the slabs at a cutoff of 570 eV with a shifted 2×2 mesh. rev-vdW-DF2, RPBE-D3, HSE06-D3 and ωB97M-V are self-consistent single points on those structures, at 510 eV (570 for ωB97M-V). D3 is the dftd3 library's, with zero damping for RPBE and Becke–Johnson damping for HSE06. The free adsorbate is in a box, at Γ. The DFT code's cutoffs are the middle of a smooth edge, and its single points have its search for lower electronic states. The slab's runs have no spin, and that with the adsorbate was tested for a magnetic state."}, "known_errors": {"beyond DFT": "This sort of face and adsorbate is unchecked against measurements. Against 13 measured energies of small molecules on bare TiO₂, RPA+rSE erred by 0.23 eV (29%) on average, nearly all by binding too strongly, which missed our marks; RPA erred by 0.06 eV (8%) on average, which met our marks; r²SCAN+rVV10 erred by 0.14 eV (18%) in the same cases. rSE can overshoot in bonds to a metal with an empty d shell. In 76 adsorptions on covalent faces, mostly weak ones (with a median of 0.4 eV), correcting a cluster to CCSD(T) moved RPA+rSE by 0.03 eV (6%) on average, and the RPA alone lay 0.09 eV (17%) from the result. In tests of convergence alone, a finer mesh or a higher response cutoff moved the RPA by 0.01 eV (1%) on average.", "the functionals": "Against 25 measured energies of small molecules on bare MgO, TiO₂ and ZnO, r²SCAN+rVV10 passed our check. It missed them by 0.12 eV on average (20% of their mean), always binding too strongly, and changes between like cases by 0.08 eV (23%). The other methods' errors in the energies were 9% in rev-vdW-DF2, 17% in RPBE-D3, 24% in HSE06-D3 and 19% in ωB97M-V. None of those adsorbates had Al or Cl, so this case counts as unchecked. In 76 adsorptions of molecules on silicon and, less often, its oxide and nitride, mostly weak ones, the mean differences from our values corrected to CCSD(T) were 8% (0.05 eV) for r²SCAN+rVV10, 10% for rev-vdW-DF2, 12% for ωB97M-V, 15% for RPBE-D3 and 17% for HSE06-D3. In 70 random cases, two searches that were at least as thorough as this one differed by over 0.05 eV in five (by up to 1.2 eV, or about 50%), and in a sixth only one of them found a minimum with the molecule whole. So a lower structure is missed in a few per cent or more. In 25 cases, 1.3 to 2 times the area moved the energy by 0.02 eV on average (1%), and 0.19 at most. In 27 cases on nine crystalline faces, a slab half as thick again moved it by 0.01 eV on average (1%) and 0.08 at most, but on rutile TiO₂(110) the thickness moved it by up to 0.3 eV (12%)."}, "notes": ["Binding on this face swings with the number of layers. On the bare slab, split water is bound about 0.1 eV (8%) more strongly than the mean for six and seven layers, and NH₃ within 2% of it. The slab's highest filled level lies in its lower half, about 0.3 eV inside the upper half's gap.", "The energies count from a single molecule, but its vapour can be largely dimers or larger clusters, from which it would bind less strongly."], "adsorption_energy_eV": {"RPA+rSE": -3.08, "RPA": -2.21, "r²SCAN+rVV10": -2.61, "rev-vdW-DF2": -2.24, "RPBE-D3": -2.0, "HSE06-D3": -2.83, "ωB97M-V": -2.62}, "agreement": "All the methods agree on the sign.", "parts_of_RPA+rSE_eV": {"without_correlation": -0.43, "RPA_correlation": -1.78, "single_excitations": -0.87}, "structure": {"about": "In Å, from the slab's nearest atom, with z along the outward normal.", "cell_ang": [[10.972, 0.0, 0.0], [3.312, 10.46, 0.0], [0.0, 0.0, 31.0]], "adsorbate": ["Al -1.63 0.01 0.97", "Cl -1.42 2.37 1.20", "Cl -1.14 -0.67 2.91", "Cl -3.95 0.52 1.20"], "nearest_atoms_of_the_slab": ["O 0.00 0.00 0.00", "O -2.12 -1.55 0.00", "O -2.14 0.70 -1.18", "Ti -4.08 0.83 -1.20", "Ti -1.68 2.59 -1.20", "Ti -0.88 -1.02 -1.45", "O -4.57 -1.08 -1.23", "O 0.29 2.48 -1.23", "O -6.02 0.94 -1.09", "O -1.20 4.47 -1.09", "O -3.61 2.71 -1.14", "Ti 1.39 0.84 -0.98", "Ti -3.34 -2.62 -0.98", "O -5.98 3.43 0.04", "O -3.59 5.19 0.04", "O 0.23 -2.54 -1.13", "Ti -6.46 -0.89 -1.42", "Ti 0.68 4.34 -1.42"]}, "run_times": ["the RPA on PBEsol's orbitals, in the DFT code, 2 runs (126 to 130 atoms): 55 to 64 s each on one H200.", "the RPA on PBEsol's orbitals, for the free adsorbate, in the DFT code (4 atoms): 21 s on one H100."]}